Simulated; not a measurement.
{"formula": "Ba2BrF3", "space_group": "P-3m1", "property": "spin–orbit splittings at the band edges", "method": {"name": "r²SCAN with spin–orbit coupling", "program": "dft", "known_error": "In our tests on 11 semiconductors with no atom heavier than tellurium, r²SCAN's split-off energies were typically 5% under the measured ones (in Carrier and Wei, arXiv:cond-mat/0403409), while its gaps are usually too narrow, and its spin splittings have had only one test against measurement (Sakano et al., arXiv:1205.3005)."}, "notes": ["The bands, and so the gap, were made self-consistent with spin–orbit coupling, with no atom moved.", "The crystal has an inversion, which with time reversal keeps every level twofold, so no band's spins are split.", "The remaining notes are on the crystal's structure and ground state.", "The gap of a halide in r²SCAN is typically 25 to 35% too narrow, by our tests."], "values": {"r²SCAN_gap_without_the_coupling_eV": 6.1, "r²SCAN_gap_with_the_coupling_eV": 5.95, "valence_top_at": "Γ", "conduction_bottom_at": "Γ", "valence_split_off_energy_eV": 0.45, "valence_spin_splitting_meV": 0, "valence_spin_splitting_coefficient_α_eV_Å": 0, "conduction_spin_splitting_meV": 0, "conduction_spin_splitting_coefficient_α_eV_Å": 0}, "structure": {"cell": {"a": 4.457, "c": 7.668}, "sites": [["Ba", "2d", "1/3", "2/3", 0.3073], ["Br", "1a", 0, 0, 0], ["F", "1b", 0, 0, 0.5], ["F", "2d", "1/3", "2/3", 0.658]], "relaxed_in": "r²SCAN", "starting_structure": "a calculated one from the Alexandria database"}, "ground_state": {"method": "r²SCAN", "program": "dft", "energy_above_hull_meV_per_atom": 33, "magnetic_order": "none"}, "notes_on_the_results": {"notes": ["Without the coupling, the valence edge at Γ has three levels within 198 meV. With it, the second pair of levels there lies 128 meV lower than the first, and the third 549 meV lower. That fits one threefold level which the crystal field has split, with a split-off energy of 454 meV, though the levels' orbitals weren't examined.", "Without the coupling, the conduction edge isn't a threefold level that lies clear of the other bands, so it gets no split-off energy."]}, "run_times": {"this_property": ["r²SCAN+SOC single point with band energies (6 atoms, 75 k-points, with a search for the band edges over many further k-points): 6 s on 16 vCPUs (Intel Xeon)."]}}